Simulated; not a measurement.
{"formula": "SrV2O6", "space_group": "C2/m", "property": "point defect", "of": {"defect": "Cr on V's site"}, "method": {"name": "HSE06 supercell at one k-point, with the atoms held where r²SCAN left them after a search in PBEsol, and corrected for its size", "program": "VASP 6.6.1, with our DFT code for the band gap and the permittivities, and pydefect 0.10.1 for the correction", "known_error": "Twelve levels of V to Ni in five semiconductors, none an oxide or halide, lay 0.2 eV too near the valence band on average and up to 0.75."}, "notes": ["Charges from +1 to −1 were calculated, in a supercell of 72 atoms whose images lie 9.8 Å apart. There, at one mean-value k-point, away from Γ, VASP relaxed 16 defect structures with PBEsol, and then, with r²SCAN, the best at each charge that the defect held. A relaxation stops, often at its first step in the second functional, once it is predicted to gain under 4 meV more in the first or 8 meV in the second, and that gain is counted. One that runs out of steps may have up to 50 meV left. The size correction (after Kumagai and Oba) uses a static permittivity of 9 to 32 by axis.", "Where Cr has a partly filled d or f shell, its levels are less sure, since its structures and spins come from semilocal functionals, and a hybrid too can misplace such a shell.", "Only the nearest neighbours are listed, so longer bonds may be left out.", "In such a compound of V, HSE06's gap may be too wide as well as too narrow, and the levels' depths err with it.", "The remaining notes are on the crystal's structure and ground state.", "In our tests on thirteen oxides of pentavalent V, the gap in r²SCAN was from 13% narrower than the measured one to 30% wider, and more often wider."], "caution": "Some of these results are doubtful; see the notes after them.", "structure": {"cell": {"a": 9.298, "b": 3.635, "c": 7.397, "beta": 109.35}, "sites": [["Sr", "2a", 0, 0, 0], ["V", "4i", 0.1858, 0, 0.6307], ["O", "4i", 0.0244, 0, 0.6794], ["O", "4i", 0.3019, 0, 0.4355], ["O", "4i", 0.3184, 0, 0.8488]], "relaxed_in": "r²SCAN", "starting_structure": "a calculated one from the Alexandria database"}, "values": {"host_band_gap_eV": 4.0, "stable_charges": [1, 0, -1], "transition_levels": [{"charges": "+1/0", "above_valence_band_eV": 1.48, "below_conduction_band_eV": 2.52}, {"charges": "0/-1", "above_valence_band_eV": 2.58, "below_conduction_band_eV": 1.41}]}, "ground_state": {"method": "r²SCAN", "program": "our DFT code", "energy_above_hull_meV_per_atom": 33, "magnetic_order": "none"}, "notes_on_the_results": {"notes": ["The perfect crystal gains by a distortion that a defect or a carrier set off in another calculation, so it is probably unstable at 0 K, and these numbers are for the undistorted form.", "VASP then ran HSE06 on three of the defect's structures and on the perfect cell, with the atoms held. Those are the states that were stable in r²SCAN or might become so, with any other spin that lay lowest in PBEsol but that neither of the two could hold, and the hybrid hasn't tested any other charge. The valence-band top is the perfect cell's highest level, moved by r²SCAN's step from its k-point to the true top, and the gap of 4.0 eV is HSE06's by our DFT code.", "As the Fermi level rises through the gap, the defect's charge goes from +1 to 0, then −1. (+1/0) lies 1.48 eV above the valence-band top and 2.52 eV below the conduction-band bottom. (0/−1) lies 2.58 eV above the valence-band top and 1.41 eV below the conduction-band bottom.", "Counting from the valence-band top, the study from r²SCAN's energies, in the same gap, has (+1/0) at 2.01 eV; (0/−1) at 2.79 eV.", "At a charge of +1, it has 4 O at 1.61 to 1.81 Å, where V had 4 O at 1.66 to 1.90 Å. At a charge of 0, with one unpaired electron and 79% of the atoms' spin on one Cr, it has 4 O at 1.62 to 1.93 Å, where V had 4 O at 1.66 to 1.90 Å. At a charge of −1, with two unpaired electrons and 90% of the atoms' spin on one Cr, it has 5 O at 1.73 to 1.96 Å, where V had 5 O at 1.66 to 2.07 Å.", "At a charge of +1, HSE06 leaves a force of 1.0 eV/Å, net of any in the perfect cell, on an atom, so that state might gain up to some tenths of an eV by relaxing.", "The remaining notes are on the crystal's structure and ground state.", "The crystal lies 33 meV per atom above another structure of this formula, a measured one (COD 1540209) in space group Pnma."]}, "run_times": {"this_property": ["Our DFT code, r²SCAN single point (9 atoms, 100 k-points): 10 s on 4 vCPUs (Intel Xeon).", "Our DFT code, HSE06 single point with band energies (9 atoms, 100 k-points, bands at 2 k-points): 44 s on 16 vCPUs (AMD EPYC).", "Our DFT code, r²SCAN single point with band energies (9 atoms, 192 k-points, bands at 4 k-points): 12 s on 4 vCPUs (Intel Xeon).", "Our DFT code, r²SCAN DFPT Γ-point phonons, permittivity and Born charges with their ground state (9 atoms, 120 k-points, further k-points of its own for the field's response): 17 s on 16 vCPUs (AMD EPYC).", "pydefect, finite-size charge corrections, 16 runs: 2 to 3 s each on 4 vCPUs, summing to 33 s.", "Its runs, timed or not, include those on the perfect crystal, and the semilocal search for the defect's structures."]}}